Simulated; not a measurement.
{"formula": "Mg3TeO6", "space_group": "R-3", "property": "point defect", "of": {"defect": "C on O's site", "site": ["O", "18f", 0.0291, 0.2017, 0.4006]}, "method": {"name": "HSE06 supercell at one k-point, with the atoms held where r²SCAN left them after a search in PBEsol, and corrected for its size", "program": "VASP 6.6.1, with our DFT code for the band gap and the permittivities, and pydefect 0.10.1 for the correction", "known_error": "Only two deep acceptors' levels were checked, which were 0.06 and 0.13 eV deeper than measured."}, "notes": ["The remaining notes are on the crystal's structure and ground state.", "The gap in r²SCAN is typically 20 to 30% too narrow, by our tests."], "caution": "Some of these results are doubtful; see the notes after them.", "structure": {"cell": {"a": 8.6, "c": 10.323}, "sites": [["Mg", "18f", 0.0404, 0.2654, 0.2111], ["Te", "3a", 0, 0, 0], ["Te", "3b", 0, 0, 0.5], ["O", "18f", 0.025, 0.1857, 0.8844], ["O", "18f", 0.0291, 0.2017, 0.4006]], "relaxed_in": "r²SCAN", "starting_structure": "a calculated one from the Materials Project"}, "values": {"host_band_gap_eV": 5.1, "stable_charges": [4, 2, 1, 0, -1, -2], "further_charges_may_be_stable": true, "transition_levels": [{"charges": "+4/+2", "above_valence_band_eV": 1.61, "below_conduction_band_eV": 3.49}, {"charges": "+2/+1", "above_valence_band_eV": 2.6, "below_conduction_band_eV": 2.5}, {"charges": "+1/0", "above_valence_band_eV": 3.83, "below_conduction_band_eV": 1.27}, {"charges": "0/-1", "above_valence_band_eV": 3.89, "below_conduction_band_eV": 1.21}, {"charges": "-1/-2", "above_valence_band_eV": 5.06, "below_conduction_band_eV": 0.04}]}, "ground_state": {"method": "r²SCAN", "program": "our DFT code", "energy_above_hull_meV_per_atom": 0, "magnetic_order": "none"}, "notes_on_the_results": {"notes": ["Charges from +4 to −2 were calculated, in a supercell of 80 atoms whose images lie 10.3 Å apart. There, at one mean-value k-point, away from Γ, VASP relaxed 25 defect structures with PBEsol, and then, with r²SCAN, the best at each charge that the defect held. A relaxation stops, often at its first step in the second functional, once it is predicted to gain under 4 meV more in the first or 8 meV in the second, and that gain is counted. One that runs out of steps may have up to 50 meV left. The size correction (after Kumagai and Oba) uses a static permittivity of 7.6 to 9.2 by axis. Of two sites it is on the one that is lowest at a charge of −2, by 0.05 eV in PBEsol. Its other charges were started only there, and on another site its levels may differ.", "VASP then ran HSE06 on eight of the defect's structures and on the perfect cell, with the atoms held. Those are the states that were stable in r²SCAN or might become so, and the hybrid hasn't tested any other charge. The valence-band top is the perfect cell's highest level, moved by r²SCAN's step from its k-point to the true top, and the gap of 5.1 eV is HSE06's by our DFT code. These values leave out spin–orbit coupling, which hardly changes the ground state's gap.", "As the Fermi level rises through the gap, the defect's charge goes from +4 to +2, then +1, then 0, then −1, then −2. (+4/+2) lies 1.61 eV above the valence-band top and 3.49 eV below the conduction-band bottom. It takes more than one electron at once, but there the charge +3 lies 0.02 eV higher, so near that a negative U isn't shown. (+2/+1) lies 2.60 eV above the valence-band top and 2.50 eV below the conduction-band bottom. (+1/0) lies 3.83 eV above the valence-band top and 1.27 eV below the conduction-band bottom. (0/−1) lies 3.89 eV above the valence-band top and 1.21 eV below the conduction-band bottom. (−1/−2) lies 5.06 eV above the valence-band top and 0.04 eV below the conduction-band bottom.", "Counting from the valence-band top, the study from r²SCAN's energies, in the same gap, has (+4/+3) at 1.59 eV; (+3/+2) at 1.72 eV; (+2/+1) at 2.51 eV; (+1/0) at 3.42 eV; (0/−1) at 3.94 eV.", "At a charge of −2, it has 1 Te at 1.91 Å and 3 Mg at 2.02 to 2.15 Å, where O had 1 Te at 1.92 Å and 3 Mg at 2.02 to 2.27 Å. At a charge of −1, with one unpaired electron and 72% of the atoms' spin on one C, it has 1 Te at 1.98 Å and 3 Mg at 2.08 to 2.27 Å, where O had 1 Te at 1.92 Å and 3 Mg at 2.02 to 2.27 Å. At a charge of 0, with two unpaired electrons and 74% of the atoms' spin on one C, it has 1 Te at 2.02 Å and 3 Mg at 2.14 to 2.39 Å, where O had 1 Te at 1.92 Å and 3 Mg at 2.02 to 2.27 Å. At a charge of +1, with one unpaired electron and 43% of the atoms' spin on one C, it has 2 O at 1.34 Å and 2 Mg at 2.32 to 2.36 Å, where O had 1 Te at 1.92 Å and 3 Mg at 2.02 to 2.27 Å (of which 1 Mg is now 4.41 Å away and 1 Te is now 3.26 Å away), and lies 2.6 Å off the site, and 2 O atoms have moved 0.9 to 1.0 Å off their sites. At a charge of +2, it has 2 O at 1.27 to 1.35 Å and 1 Mg at 2.12 Å, where O had 1 Te at 1.92 Å and 3 Mg at 2.02 to 2.27 Å (of which 2 Mg are now 2.54 to 3.87 Å away and 1 Te is now 2.74 Å away), and lies 1.9 Å off the site, and one O atom has moved 0.9 Å off its site.", "At a charge of +4, HSE06 leaves a force of 1.0 eV/Å, net of any in the perfect cell, on an atom, so that state might gain up to some tenths of an eV by relaxing.", "That near the conduction-band bottom, and at so high a charge, (−1/−2) may not lie in the gap at all, given the error of the correction for the cell's size.", "No charge more positive than +4 was calculated, though it may reach one, so a level may be missing. Each charge's spin was chosen at a k-point that splits degenerate levels, and in PBEsol unless another came close there, so a higher one may be the true one. At a charge of +1 it has moved so far that it is really an interstitial beside a vacancy. Only the nearest neighbours are listed, so longer bonds may be left out.", "The charge 0 is stable by only 0.03 eV, which is within this method's error, so it may not be stable at all. In the study in r²SCAN, the last electron at a charge of −2 is bound hardly more deeply, if at all, than one that traps itself in the perfect crystal, which gains 0.49 eV with its self-interaction avoided. So it may belong or pass to the host, and that charge may not be stable. HSE06 often makes so wide a gap too narrow, by a few tenths of an eV or, in the widest, by over 2 eV, so levels may lie further from one edge or both than is given, and one just inside the true gap may be missed.", "The remaining notes are on the crystal's structure and ground state.", "Learned potentials relaxed some other structures of this formula and put them higher, and DFT didn't calculate them, so one may still be lower."]}, "run_times": {"this_property": ["Our DFT code, r²SCAN single point (20 atoms, 54 k-points): 5 s on 4 vCPUs (AMD EPYC 9R45).", "Our DFT code, HSE06 single point with band energies (20 atoms, 3×3×3 k-mesh, bands at 2 k-points): 34 s on 16 vCPUs (AMD EPYC).", "Our DFT code, r²SCAN single point with band energies (20 atoms, 108 k-points, bands at 4 k-points): 10 s on 4 vCPUs (AMD EPYC).", "Our DFT code, r²SCAN DFPT Γ-point phonons, permittivity and Born charges with their ground state (20 atoms, 54 k-points, further k-points of its own for the field's response): 30 s on 16 vCPUs (AMD EPYC).", "pydefect, finite-size charge corrections, 40 runs: 2 to 4 s each on 4 vCPUs (AMD EPYC), summing to 1.7 min.", "Its runs, timed or not, include those on the perfect crystal, and the semilocal search for the defect's structures."]}}